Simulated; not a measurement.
{"formula": "Ga2SbAs", "space_group": "I-42d", "property": "point defect", "of": {"defect": "Tb on Ga's site"}, "method": {"name": "r²SCAN+rVV10 supercell at one k-point, searched from several starting structures in PBEsol, corrected for its size, and set against HSE06's band edges, with the 4f electrons of Tb held in the core, as many as Tb³⁺ has", "program": "VASP 6.6.1, with our DFT code for the band edges and the permittivity, and pydefect 0.10.1 for the correction", "known_error": "This sort of defect wasn't checked systematically, but donors' levels deeper than 0.1 eV were 0.4 eV from measured ones on average, and anion vacancies' 0.6 eV; any level at which the 4f shell of Tb gains or loses an electron is missing, and so is any charge that needs one; formation energies were 0.5 eV off for Schottky and Frenkel pairs, nearly all in halides, and a like calculation of neutral oxygen vacancies was 0.8 eV off."}, "notes": ["Charges from +2 to −4 were calculated, in a supercell of 48 atoms whose images lie 11.0 Å apart. There, at one mean-value k-point, away from Γ, VASP relaxed 21 defect structures with PBEsol, and then, with r²SCAN+rVV10, the best at each charge that the defect held. A relaxation stops, often at its first step in the second functional, once it is predicted to gain under 4 meV more in the first or 8 meV in the second, and that gain is counted. One that runs out of steps may have up to 50 meV left. The size correction (after Kumagai and Oba) uses a static permittivity of 15.0 to 15.2 by axis.", "The 4f electrons of Tb are held in the core, so any band edge, level or trapping that they would bring is left out.", "An electron that might trap itself beside it wasn't sought. Only the nearest neighbours are listed, so longer bonds may be left out.", "The remaining notes are on the crystal's structure and ground state.", "Without spin–orbit coupling, a narrow gap in r²SCAN+rVV10 of a compound of Sb, Te, Hg or Tl can be too wide as well as too narrow.", "With spin–orbit coupling a gap in r²SCAN+rVV10 is usually too narrow, so it needn't be nearer the real one than the gap without."], "caution": "Some of these results are doubtful; see the notes after them.", "values": {"host_band_gap_eV": 1.07, "stable_charges": [0], "transition_levels": [], "formation_energy_with_fermi_level_at_valence_band_top_eV": {"0": 2.38, "-1": 4.15}, "formation_energy_with_fermi_level_in_mid_gap_eV": 2.38, "growth_for_these_energies": {"favours_the_defect": "most", "chemical_potentials_from_elements_at_0_K_eV": {"Tb": -2.8, "Ga": 0.0}, "in_equilibrium_with": ["the phases into which the crystal would decompose, in its place", "solid GaSb from the Materials Project", "solid TbAs from the Materials Project"]}}, "structure": {"cell": {"a": 5.88, "c": 11.717}, "sites": [["Ga", "8d", 0.2749, 0.25, 0.125], ["Sb", "4a", 0, 0, 0], ["As", "4b", 0, 0, 0.5]], "relaxed_in": "r²SCAN+rVV10", "starting_structure": "a calculated one from the Alexandria database"}, "ground_state": {"method": "r²SCAN+rVV10", "program": "our DFT code", "energy_above_hull_meV_per_atom": 17, "magnetic_order": "none"}, "notes_on_the_results": {"notes": ["Aligned by the mean electrostatic potential, HSE06's valence-band top lies 0.14 eV below r²SCAN+rVV10's, and its conduction-band bottom 0.25 eV above r²SCAN+rVV10's, whose gap is 0.68 eV with the supercell's settings. These values leave out spin–orbit coupling, which narrows the ground state's gap by 0.15 eV. Unless it is said below, a deep level stays put while those edges move, so its depth changes by that edge's shift.", "The defect is neutral at every Fermi level, with no level in the gap.", "At a charge of 0, it has 2 As at 2.70 Å, 2 Sb at 2.87 to 3.33 Å and 1 Ga at 3.15 Å, where Ga had 2 As at 2.46 Å and 2 Sb at 2.63 Å, and lies 1.2 Å off the site.", "These energies put the crystal 17 meV per atom above its competing phases of other formulas, which is within the functional's error, so it is taken as level with them, which narrows the chemical potentials' range or fixes them.", "With the Fermi level at the valence-band top, the formation energy is 5.61 eV at a charge of −2, 7.08 eV at −3 and 8.70 eV at −4. By these runs those charges are never stable, and in a larger cell the defect may not keep them."]}, "run_times": {"this_property": ["Our DFT code, r²SCAN single point, 2 runs (8 atoms): 12 s (200 k-points) and 13 s (75 k-points) on 4 vCPUs.", "Our DFT code, r²SCAN single point with band energies, 3 runs (8 atoms): from 8 s (5×5×5 k-mesh, bands at 4 k-points) to 15 s (147 k-points, bands at 3 k-points) on 4 vCPUs (Intel Xeon), summing to 37 s.", "Our DFT code, HSE06 single point with band energies (8 atoms, 75 k-points, bands at 2 k-points): 61 s on 16 vCPUs (AMD EPYC).", "Our DFT code, r²SCAN DFPT Γ-point phonons, permittivity and Born charges with their ground state (8 atoms, 200 k-points, further k-points of its own for the field's response): 78 s on 16 vCPUs (AMD EPYC).", "pydefect, finite-size charge corrections, 24 runs: 2 to 3 s each on 4 vCPUs, summing to 54 s.", "Its runs, timed or not, include those on the perfect crystal, and any on an element, but not those behind its hull of competing phases."]}}